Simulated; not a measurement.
{"formula": "SrCu2(SeO3)2Cl2", "space_group": "P2_1", "property": "orbital make-up of the electronic states", "method": {"name": "r²SCAN+U (U = 3 eV on Cu), with Löwdin's projections of the states", "program": "our DFT code", "known_error": "In our tests on eleven compounds of Cr to Ni, VASP's U, which acts on other orbitals than our DFT code's, gave the d states 1 to 9 points more of the valence edge, in one made the lowest empty state another band's, and moved the d states' centre up by up to 0.4 eV and the anion's p down by up to 0.6 in the five where those were compared, while another choice of orbitals often changes a share by 10 to 60% of itself."}, "notes": ["Our DFT code projects the states on free atoms' orbitals, made orthogonal by Löwdin's method, and our own script averages over energy, so counts and shares are approximate.", "A shell's centre is the mean energy of the middle 80% of its filled states, over all its element's atoms, and its marks are the means around their 10% and 90% points. Its count includes its share of the bonds, so a formally empty shell has one too.", "What a shell has below the lowest energy that is counted, as in the 2s bands of N, O and F, is left out, so its count can be short.", "Energies are from the valence-band top, and states are counted down to −12 eV. A shell may have gaps between its marks, so its centre is a mean and needn't be a level. Weight in a distant band can pull a mark far out, and the centre too.", "The U lowers the filled states of the shell that it acts on and raises the empty ones, so these figures depend on its size.", "The shares of the highest filled and the lowest empty state are means over any states that are degenerate with them. Those within 0.3 eV can differ, since a flatter band nearby can outweigh that state.", "The rest of the states lies in shells that aren't named, such as most elements' outer s, or in no orbital, as between the atoms. Most metals' empty p shells aren't projected on, so their neighbours' counts and shares take in part of that weight.", "The empty d shell of Sr is projected on for the shares, and not for the counts.", "The d shell of Sr is wide enough to take in part of the neighbours' states, so its weight in the filled states can be too high.", "These states are calculated without spin–orbit coupling, which would split Se 4p.", "The remaining notes are on the crystal's structure and ground state.", "In our tests on ten oxides and oxychlorides of divalent Cu, the gap in r²SCAN with a U missed measured ones by 0.4 eV on average, and was from 1.0 too narrow to 0.4 too wide.", "r²SCAN+U can choose the wrong magnetic order, or give one to a crystal that really has none."], "caution": "The crystal's structure or ground state is in some doubt; see the notes after the results.", "structure": {"cell": {"a": 7.183, "b": 7.228, "c": 8.071, "beta": 96.02}, "sites": [["Sr", "2a", 0.1261, 0, 0.0699], ["Cu", "2a", 0.3019, 0.9877, 0.5901], ["Cu", "2a", 0.3636, 0.5038, 0.0993], ["Se", "2a", 0.1278, 0.653, 0.3826], ["Se", "2a", 0.3549, 0.3593, 0.7874], ["Cl", "2a", 0.122, 0.7522, 0.7826], ["Cl", "2a", 0.4435, 0.288, 0.3724], ["O", "2a", 0.106, 0.1757, 0.614], ["O", "2a", 0.1425, 0.6244, 0.1708], ["O", "2a", 0.1887, 0.8833, 0.3842], ["O", "2a", 0.2083, 0.3357, 0.9454], ["O", "2a", 0.4385, 0.1365, 0.7669], ["O", "2a", 0.4687, 0.9414, 0.0725]], "relaxed_in": "r²SCAN+U (U = 3 eV on Cu)", "starting_structure": "a calculated one from the Materials Project"}, "values": {"filled_shells": {"Cu 3d": {"electrons_per_atom": 9.2, "centre_eV": -3.21, "lower_mark_eV": -5.3, "upper_mark_eV": -1.3}, "Se 4p": {"electrons_per_atom": 2.1, "centre_eV": -4.8, "lower_mark_eV": -6.6, "upper_mark_eV": -1.2}, "Cl 3p": {"electrons_per_atom": 5.7, "centre_eV": -1.19, "lower_mark_eV": -3.0, "upper_mark_eV": -0.3}, "O 2p": {"electrons_per_atom": 5.0, "centre_eV": -2.91, "lower_mark_eV": -6.4, "upper_mark_eV": -0.5}}, "shares_within_0.3_eV_of_the_valence_band_top_percent": {"O 2p": 44, "Cl 3p": 34, "Cu 3d": 12, "Se 4p": 4, "Sr 4d": 1, "the rest": 5}, "shares_within_0.3_eV_of_the_conduction_band_bottom_percent": {"Cu 3d": 65, "O 2p": 23, "Cl 3p": 4, "Se 4p": 3, "Sr 4d": 1, "the rest": 5}, "shares_of_the_highest_filled_state_percent": {"O 2p": 60, "Cl 3p": 16, "Cu 3d": 12, "Se 4p": 5, "Sr 4d": 1, "the rest": 6}, "shares_of_the_lowest_empty_state_percent": {"Cu 3d": 66, "O 2p": 22, "Se 4p": 5, "Cl 3p": 1, "Sr 4d": 1, "the rest": 6}}, "ground_state": {"method": "r²SCAN+U", "program": "our DFT code", "energy_above_hull_meV_per_atom": 0, "magnetic_order": "ferrimagnetic"}, "notes_on_the_results": {"notes": ["The remaining notes are on the crystal's structure and ground state.", "Its opposed Cu moments are equal, as in an antiferromagnet, and it counts as ferrimagnetic only because no symmetry relates their sites.", "The electrons with a U may settle in several states, and this is the lowest that a search found in this cell."]}, "run_times": {"this_property": ["Our DFT code, r²SCAN+U single point with density of states, 2 runs (26 atoms, 48 k-points, 448-point k-mesh for the density of states, spin-polarised): 5.6 to 6.7 min each on 16 vCPUs (AMD EPYC).", "Of these, the runs added for the analysis of the shells (methods run: r²SCAN+U) used 1.8 vCPU-hours.", "Of these, the runs added for the analysis of the band edges (methods run: r²SCAN+U) used 89 vCPU-minutes.", "A calculation may also rest on runs that weren't added for it."]}}